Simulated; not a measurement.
{"formula": "Ag2CdSnSe4", "space_group": "I-42m", "property": "refractive index and optical absorption", "method": {"name": "r²SCAN+rVV10 by independent particles, moved to HSE06's gap, without excitons, local fields, phonons or spin–orbit coupling", "program": "dft"}, "notes": ["The remaining notes are on the crystal's structure and ground state.", "The ground state's two gaps alone don't show whether spin–orbit coupling has inverted the bands.", "r²SCAN+rVV10 puts Cu's and Ag's filled d levels too high, so such a compound's gap is typically 0.6 to 1.1 eV too narrow, and can close."], "caution": "Some of these results are doubtful; see the notes after them.", "structure": {"cell": {"a": 5.971, "c": 12.358}, "sites": [["Ag", "4d", 0, 0.5, 0.25], ["Cd", "2a", 0, 0, 0], ["Sn", "2b", 0, 0, 0.5], ["Se", "8i", 0.2422, 0.2422, 0.3759]], "relaxed_in": "r²SCAN+rVV10", "starting_structure": "a calculated one from the Open Quantum Materials Database"}, "values": {"refractive_index_at_589_nm": null, "onset_of_direct_absorption_at_1_per_μm_eV": null}, "ground_state": {"method": "r²SCAN+rVV10", "program": "dft", "energy_above_hull_meV_per_atom": 14, "magnetic_order": "none"}, "notes_on_the_results": {"notes": ["The unshifted direct gap is under 0.15 eV. The dipoles grow as one over that gap, and a shift doesn't shrink them, so the absorption near the edge can be far too high. So none of the figures in these notes is given as a value.", "Optical spectrum by independent particles, in the DFT code with r²SCAN+rVV10, without excitons, local fields, phonons or spin–orbit coupling. Every transition is moved up by 0.57 eV, which makes the least direct gap 0.71 eV, as in HSE06. That is also its band gap.", "The transition across r²SCAN+rVV10's least direct gap, at Γ, is allowed: its Kane energy 2|p|²/m is 3.6 eV, as a mean over polarisations (5.4 across c and 0.00 along c). That is summed over the 2 transitions within about 0.03 eV of the lowest.", "Averaged over polarisations, absorption reaches 1 per μm (10⁴ cm⁻¹) at 0.72 eV, which is 0.01 eV above the band gap of 0.71 eV, and 10 per μm at 1.97 eV. At 589 nm (2.10 eV) it is 13 per μm.", "Some polarisation reaches 1 per μm at 0.71 eV, and at 0.98 eV all of them do, a spread of 0.26 eV. By axis, it is first reached at 0.71 eV across c and 0.98 eV along c.", "Up to 8 eV, the mean ε₂ has peaks of 4.2 at 2.6 eV, 8.6 at 5.3 eV and 7.5 at 6.8 eV.", "With the ions held, the mean permittivity is 8.43 in the static limit, for a long-wave index of 2.90 and a birefringence of 0.039. At 589 nm the mean refractive index is 3.01 (2.95 across c and 3.13 along c), with a birefringence of 0.182. That photon's energy lies above the direct gap, so the index there is the real part of a complex one, and can change fast with the wavelength. The mean index doesn't rise from 656 nm to 486, where it is 2.93 and 2.82, so it has no Abbe number.", "Sunlight (AM1.5G) offers 60.0 mA/cm² above the band gap of 0.71 eV, of which a film 500 nm thick on a mirror, with no reflection at its front, absorbs 58.3. With only the radiative loss of a perfect absorber with that gap, the film's efficiency would be 23.4%.", "The shift exceeds the gap that it corrects, so the strength of the absorption near the edge is uncertain.", "The remaining notes are on the crystal's structure and ground state.", "Learned potentials relaxed some other structures of this formula and put them higher, and DFT didn't calculate them, so one may still be lower."], "on_the_method": {"known_error": "Our tests don't cover a spectrum that fails its checks."}}, "run_times": {"this_property": ["HSE06 single point with band energies, 2 runs (8 atoms, 75 k-points): 50 s (bands at 1 k-point) and 61 s (bands at 3 k-points) on 16 vCPUs (AMD EPYC).", "HSE06 single point (8 atoms, 75 k-points): 24 s on 16 vCPUs (AMD EPYC).", "r²SCAN+rVV10 single point with independent-particle optics, 2 runs (8 atoms, 147 k-points): 24 s (1 k-point for the optics, 11 empty bands) and 2.0 min (40 empty bands) on 4 vCPUs (AMD EPYC).", "Together these used 46 vCPU-minutes."]}}